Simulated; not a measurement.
{"series": "CH3C(C)CH2* → CH2CC* + CH3*, on the clean faces of conductors", "what_changes": "the face", "about": "These values are gathered from the members' own records, and the series may have further members that aren't given here. A pair of members is compared in the methods that have both. The methods disagree on it if two put it in opposite orders, each by more than any stated margin, and it's otherwise too close to tell if one is within that margin. Signs are counted likewise. A percentage is null where the mean size is within the margin. Agreement between methods doesn't show that they're right.", "quantities": [{"quantity": "the reaction's energy, in eV", "methods_and_checks": ["Plane-wave PAW DFT. rev-vdW-DF2 made the structures and vibrations, from starts that learned potentials proposed, and r²SCAN+rVV10, optB88-vdW and RPBE are single points on those structures. optB88-vdW is close kin to rev-vdW-DF2, so their agreement shows little, and RPBE has no dispersion, so it binds large fragments too weakly. A star marks what is adsorbed. Each fragment is alone in its cell on a clean face, where a film that grows is crowded and rough. Energies are electronic, with no zero-point energy unless they say so. Against 9 binding energies of H, O and small molecules on Ru, Rh and Ir, derived from measurements, the mean absolute error was 0.33 eV (29% of the mean size) in rev-vdW-DF2, 0.49 (43%) in r²SCAN+rVV10, 0.33 (29%) in optB88-vdW and 0.29 (25%) in RPBE. In rev-vdW-DF2, all of them were too strong. RPBE's error is mostly that of NH₃ and two alkanes, which it binds too weakly or not at all. In rev-vdW-DF2, 7 differences between them of over 0.2 eV (0.61 on average) were 25% off, and 100% had the right sign. So rev-vdW-DF2 missed our pass mark (0.2 eV and 25%, with differences under 50% off and 85% right in sign). Trends between faces are barely tested. No measured case had a halogen, a precursor or a large ligand, or was on Mo or a compound."], "members": [{"member": "RuAl(100)", "rev-vdW-DF2": 0.3, "r²SCAN+rVV10": 0.48, "optB88-vdW": 0.19, "RPBE": 0.25}, {"member": "β-Mo₂N(001)", "note": "CH2CC* had the program's warning on its electronic state: density in vacuum.", "rev-vdW-DF2": 0.01, "r²SCAN+rVV10": -0.1, "optB88-vdW": 0.01, "RPBE": 0.08}], "agreement": {"margin": 0.05, "all methods but RPBE": {"on_each_member's_sign": {"agree": 1, "disagree": 0, "too_close_to_tell": 1}, "on_each_pair's_order": {"agree": 1, "disagree": 0}}, "all methods": {"on_each_member's_sign": {"agree": 1, "disagree": 1}, "on_each_pair's_order": {"agree": 1, "disagree": 0}}, "r²SCAN+rVV10 against rev-vdW-DF2": {"on_each_member's_sign": {"agree": 1, "disagree": 0, "too_close_to_tell": 1}, "on_each_pair's_order": {"agree": 1, "disagree": 0}, "mean_difference": 0.035, "mean_absolute_difference_as_percent_of_the_mean_size": 93.5, "mean_absolute_difference_in_changes_between_members_as_percent_of_their_mean_size": 100.0}, "optB88-vdW against rev-vdW-DF2": {"on_each_member's_sign": {"agree": 1, "disagree": 0, "too_close_to_tell": 1}, "on_each_pair's_order": {"agree": 1, "disagree": 0}, "mean_difference": -0.055, "mean_absolute_difference_as_percent_of_the_mean_size": 35.5, "mean_absolute_difference_in_changes_between_members_as_percent_of_their_mean_size": 37.9}, "RPBE against rev-vdW-DF2": {"on_each_member's_sign": {"agree": 1, "disagree": 0, "too_close_to_tell": 1}, "on_each_pair's_order": {"agree": 1, "disagree": 0}, "mean_difference": 0.01, "mean_absolute_difference_as_percent_of_the_mean_size": 38.7, "mean_absolute_difference_in_changes_between_members_as_percent_of_their_mean_size": 41.4}}}, {"quantity": "the barrier, as the rise from the reactants to the highest of them, the top and the products, in eV", "methods_and_checks": ["Plane-wave PAW DFT. rev-vdW-DF2 made the structures and vibrations, from starts that learned potentials proposed, and r²SCAN+rVV10, optB88-vdW and RPBE are single points on those structures. optB88-vdW is close kin to rev-vdW-DF2, so their agreement shows little, and RPBE has no dispersion, so it binds large fragments too weakly. A star marks what is adsorbed. Each fragment is alone in its cell on a clean face, where a film that grows is crowded and rough. Energies are electronic, with no zero-point energy unless they say so. Against 15 barriers of small molecules on Ru, Rh, Ir and NiAl, derived from measurements (three are those of functionals that match molecular beams, one of them RPBE), the mean absolute error was 0.41 eV (46% of the mean size) in rev-vdW-DF2, 0.50 (55%) in r²SCAN+rVV10, 0.35 (39%) in optB88-vdW and 0.16 (18%) in RPBE. On average rev-vdW-DF2 put the 7 from the gas 0.56 eV (77%) too low, the 5 splittings on the surface 0.29 eV (31%) too low and the 3 recombinations 0.28 eV (22%) too high. In rev-vdW-DF2, 29 differences between them of over 0.2 eV (0.87 on average) were 58% off, and 86% had the right sign. So rev-vdW-DF2 missed our pass mark (0.2 eV and 25%, with differences under 50% off and 85% right in sign). RPBE met it. Trends between faces are barely tested. No measured case had a halogen, a precursor or a large ligand, or was on Mo or a silicide."], "members": [{"member": "RuAl(100)", "note": "The top has a second imaginary mode, of 88i cm⁻¹, so a lower structure may lie near.", "rev-vdW-DF2": 1.39, "r²SCAN+rVV10": 1.42, "optB88-vdW": 1.36, "RPBE": 1.51}, {"member": "β-Mo₂N(001)", "note": "CH2CC* had the program's warning on its electronic state: density in vacuum.", "rev-vdW-DF2": 0.99, "r²SCAN+rVV10": 0.99, "optB88-vdW": 0.99, "RPBE": 1.09}], "agreement": {"margin": 0.05, "all methods but RPBE": {"on_each_member's_sign": {"agree": 2, "disagree": 0}, "on_each_pair's_order": {"agree": 1, "disagree": 0}}, "all methods": {"on_each_member's_sign": {"agree": 2, "disagree": 0}, "on_each_pair's_order": {"agree": 1, "disagree": 0}}, "r²SCAN+rVV10 against rev-vdW-DF2": {"on_each_member's_sign": {"agree": 2, "disagree": 0}, "on_each_pair's_order": {"agree": 1, "disagree": 0}, "mean_difference": 0.015, "mean_absolute_difference_as_percent_of_the_mean_size": 1.3, "mean_absolute_difference_in_changes_between_members_as_percent_of_their_mean_size": 7.5}, "optB88-vdW against rev-vdW-DF2": {"on_each_member's_sign": {"agree": 2, "disagree": 0}, "on_each_pair's_order": {"agree": 1, "disagree": 0}, "mean_difference": -0.015, "mean_absolute_difference_as_percent_of_the_mean_size": 1.3, "mean_absolute_difference_in_changes_between_members_as_percent_of_their_mean_size": 7.5}, "RPBE against rev-vdW-DF2": {"on_each_member's_sign": {"agree": 2, "disagree": 0}, "on_each_pair's_order": {"agree": 1, "disagree": 0}, "mean_difference": 0.11, "mean_absolute_difference_as_percent_of_the_mean_size": 9.2, "mean_absolute_difference_in_changes_between_members_as_percent_of_their_mean_size": 5.0}}}]}